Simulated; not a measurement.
{"formula": "MgB4", "space_group": "Pnma", "property": "electric field gradients and quadrupole couplings", "method": {"name": "r²SCAN", "program": "dft", "known_error": "In our tests on 74 crystals, 83 quadrupole couplings of various elements lay typically 10% from the measured ones, and within 25% four times in five, though small ones can be far off."}, "notes": ["The gradients are for atoms at rest. Vzz is the tensor's principal value of largest size. A coupling is the size of eQVzz/h, for the isotope's tabulated quadrupole moment Q (Stone, IAEA, INDC(NDS)-0833, 2021). A site's number counts its element's sites in the structure's order."], "caution": "Some of these results are doubtful; see the notes after them.", "values": {"sites": {"Mg": {"Vzz_1e21_V_per_m2": -1.87, "asymmetry": 0.28, "isotope": "25Mg", "quadrupole_coupling_size_MHz": 8.99, "highest_NQR_line_MHz": 2.66}, "B1": {"Vzz_1e21_V_per_m2": -0.89, "asymmetry": 0.34, "Vzz_axis": "towards a neighbouring B", "isotope": "11B", "quadrupole_coupling_size_MHz": 0.869, "highest_NQR_line_MHz": 0.443}, "B2": {"Vzz_1e21_V_per_m2": 1.16, "asymmetry": 0.53, "Vzz_axis": "at 79° to its shortest bond (to B)", "isotope": "11B", "quadrupole_coupling_size_MHz": 1.14, "highest_NQR_line_MHz": 0.596}, "B3": {"Vzz_1e21_V_per_m2": -1.04, "asymmetry": 0.99, "isotope": "11B", "quadrupole_coupling_size_MHz": 1.02, "highest_NQR_line_MHz": 0.589}}}, "structure": {"cell": {"a": 5.483, "b": 4.38, "c": 7.398}, "sites": [["Mg", "4c", 0.043, 0.25, 0.1386], ["B", "4c", 0.0521, 0.25, 0.6478], ["B", "4c", 0.2214, 0.25, 0.8477], ["B", "8d", 0.1328, 0.0581, 0.4372]], "relaxed_in": "r²SCAN", "starting_structure": "a measured one from the Crystallography Open Database"}, "ground_state": {"method": "r²SCAN", "program": "dft", "energy_above_hull_meV_per_atom": 0, "magnetic_order": "none"}, "notes_on_the_results": {"notes": ["By Löwdin's projections, B1's p orbital along the axis of Vzz holds 0.91 electrons, and the two across it 0.79 each on average; B2's p orbital along the axis of Vzz holds 0.88 electrons, and the two across it 0.96 each on average; B3's p orbital along the axis of Vzz holds 0.94 electrons, and the two across it 0.87 each on average. These counts move charge from anions to cations, so they compare only between sites with like neighbours, and to about 0.03 electron. So small an imbalance says little about the gradient.", "Where the asymmetry is near 1, Vzz's sign and axis say little.", "The remaining notes are on the crystal's structure and ground state.", "In r²SCAN, a gap as narrow as this crystal's is often half the real one, or less."]}, "run_times": {"this_property": ["r²SCAN single point with electric field gradients (20 atoms, 224 k-points): 4 s on 4 vCPUs (AMD EPYC).", "r²SCAN single point (20 atoms, 224 k-points): 6 s on 4 vCPUs (AMD EPYC).", "Together these used 40 vCPU-seconds."]}}